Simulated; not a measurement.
{"material": "amorphous SiO₂/largely crystalline HfO₂ with an oxide layer of 75% Sn and 25% Ca", "family": "dipole layers between amorphous silica and largely crystalline hafnia", "design": {"dopant": "Ca", "codopant": "Sn", "share": 75}, "added_cations_1e14_per_cm2": {"Ca": 1.81, "Sn": 5.44}, "method": "Learned potentials made this structure. NEP89 quenched the two films, and PET-MAD relaxed them, and then, with every mass set to 25 u, melted the middle of the stack at 5000 K, held it at 3200 K for 4.5 ps, cooled it to 1400 K in 9 ps and then to 100 K, and relaxed it. r²SCAN at 500 eV (PAW, Γ point, dipole correction) then relaxed it for up to 12 steps, towards 0.12 eV/Å. Atoms tagged 0 stayed where the potentials put them, and those tagged 2 moved as one body. The undoped stacks' and crystalline oxides' values were calculated beforehand in the DFT code, with the same PAW files. A threshold shift is the vacuum step of a blank, which is the same stack with a layer of HfO₂, less this stack's.", "check_against_measurements": "This method missed its check: for six elements, differences between mean shifts were 0.32 V off, where 0.25 was allowed and predicting no change gives 0.44. That supports a large change's direction, and not its size. The other quantities are unchecked. No measured shift was compared for Ca. No measured shift was compared for Sn.", "limits": "There is no silicon channel, gate metal or fixed charge, and the layer was put at the interface by hand. The potentials have no explicit long-range electrostatics. PET-MAD's energies favour large dipoles more than r²SCAN's do, so it probably exaggerates differences between layers. The slab's free faces can set its gap. The melt's height is fixed by an assumed volume for each oxide, which the added thickness mostly repeats.", "note": "This is one small glass. Its step scatters from glass to glass by 0.6 to 1.2 V, depending on the layer, so only the mean of many is a prediction. A state's shares are as the DFT code divides it among the atoms, and another division would give other shares.", "zero_of_the_shifts": "The blank only adds HfO₂ to HfO₂, which should shift nothing, yet its vacuum step lies 0.26 ± 0.05 V from that of the stack with no layer, for an unknown cause. So the zero of these shifts is unsure by about that much, and those from the blank were mostly more negative than the measured ones. This layer's mean shift is negative from the blank and positive from the stack with no layer, so the calculation doesn't show which way it moves a threshold.", "threshold_shift_of_all_cells_V": {"mean": -0.205, "standard_error": 0.081, "cells": 120, "mean_from_the_stack_with_no_layer": 0.043}, "r2SCAN": {"vacuum_step_hafnia_less_silica_eV": -1.511, "slab_gap_eV": 2.841, "highest_filled_state_shares": {"Si": 0.0, "O": 0.97, "Hf": 0.01, "Sn": 0.02, "Ca": 0.0}, "lowest_empty_state_shares": {"Si": 0.04, "O": 0.6, "Hf": 0.03, "Sn": 0.33, "Ca": 0.01}, "threshold_shift_V": -0.464, "largest_force_left_eV_per_angstrom": 0.11, "dopants": {"Ca": {"effective_coordination_number": 5.58, "oxygen_bond_angstrom": 2.369, "share_of_its_oxygens_on_Si": 1.0, "share_of_its_oxygens_on_Hf": 0.17}, "Sn": {"effective_coordination_number": 5.13, "oxygen_bond_angstrom": 2.039, "share_of_its_oxygens_on_Si": 0.4, "share_of_its_oxygens_on_Hf": 0.52}}, "Si_O_Si_bridges": 41, "oxygens_on_one_Si": 15, "O_O_bonds": 0}, "structure_from_the_learned_potentials": {"cell_angstrom": [10.5, 10.5, 29.0], "elements": "Si Si O O O Si O Si Si O O Si O O Si O O O O O O Si O O Si Si Si Si O O O Si O O O O Si O Si O O O O O Si O O O Si O O Si O Si O O Si O O O Si O Si O O O O O Si O Si O O O O Hf O Hf O Hf O O Hf O Hf Hf O O Hf O O O Hf O Hf O Hf O O O Hf O Hf O Hf Hf O Hf O O O O O O O O O O O O Hf O O O O Hf Hf O O Hf O O O Hf Hf Hf O Hf O O Hf O O O O O Sn O Sn Sn O O Sn O O O O O O Sn O O O Ca Sn Ca", "tags": "0110110001000111101101101011110110011101111111001001001110100000110001002121111122221222211212122111112211122121112121212212121212222122211122111111111111111111111111", "positions_angstrom": [[5.265, 9.789, 6.149], [7.513, 5.795, 9.226], [2.781, 6.947, 11.896], [4.364, 3.748, 6.554], [8.582, 5.13, 10.272], [1.44, 6.144, 12.437], [2.082, 4.79, 7.204], [4.171, 7.804, 8.162], [0.012, 1.104, 6.876], [3.126, 9.454, 11.728], [4.382, 6.175, 7.881], [0.307, 8.926, 5.884], [2.952, 1.602, 7.359], [9.435, 6.127, 15.22], [9.746, 8.214, 11.248], [8.227, 2.65, 9.291], [7.143, 6.39, 13.132], [5.263, 8.869, 7.526], [9.977, 3.036, 11.087], [8.195, 8.17, 11.794], [6.665, 4.502, 8.674], [3.843, 8.065, 11.316], [1.786, 2.937, 9.081], [0.81, 10.486, 5.987], [10.205, 9.559, 15.501], [8.231, 9.89, 6.121], [6.893, 0.358, 16.966], [6.806, 7.29, 11.8], [9.871, 8.754, 14.127], [1.698, 1.91, 11.662], [0.596, 0.721, 8.374], [7.185, 0.276, 13.888], [1.373, 6.388, 14.016], [3.448, 6.298, 5.513], [4.139, 8.991, 5.223], [2.401, 7.052, 16.401], [2.827, 0.64, 11.56], [5.972, 1.144, 13.287], [2.056, 1.378, 8.692], [6.832, 6.724, 15.8], [9.479, 8.183, 9.647], [7.401, 0.859, 15.488], [6.661, 6.719, 10.246], [6.205, 2.901, 10.958], [9.337, 3.806, 9.786], [4.225, 1.415, 11.577], [1.498, 8.148, 5.093], [10.365, 4.466, 8.68], [0.783, 3.123, 12.084], [6.758, 9.815, 5.462], [2.825, 8.132, 7.304], [6.546, 3.034, 9.378], [8.307, 6.558, 7.973], [2.994, 7.885, 5.696], [3.968, 7.982, 9.72], [2.641, 0.492, 9.873], [5.823, 1.405, 11.651], [8.932, 0.849, 6.512], [10.472, 9.583, 11.601], [9.318, 9.075, 5.195], [3.603, 5.219, 6.774], [0.397, 2.699, 6.765], [4.455, 2.186, 7.16], [5.073, 0.924, 6.323], [6.798, 0.392, 10.916], [0.177, 6.955, 11.752], [5.297, 2.321, 8.559], [10.45, 8.149, 7.302], [1.056, 3.74, 7.874], [5.316, 7.944, 11.977], [9.045, 8.014, 8.132], [8.076, 9.159, 7.554], [2.125, 5.746, 23.847], [2.16, 7.226, 19.462], [9.121, 5.746, 23.844], [0.679, 5.968, 16.02], [5.506, 4.626, 20.162], [1.97, 8.491, 17.758], [7.942, 10.312, 18.11], [7.275, 0.816, 19.83], [9.114, 2.936, 23.903], [2.12, 0.495, 23.853], [0.372, 1.787, 23.481], [0.376, 0.534, 21.898], [9.28, 3.449, 18.473], [9.127, 9.624, 22.384], [9.126, 0.497, 23.855], [0.371, 3.26, 22.095], [3.873, 7.035, 23.48], [9.213, 7.08, 19.93], [5.71, 9.845, 20.045], [5.622, 8.185, 23.907], [9.142, 8.554, 18.489], [5.618, 0.495, 23.84], [2.107, 3.21, 17.745], [7.38, 0.528, 21.897], [2.124, 4.373, 22.376], [5.473, 4.193, 16.514], [8.932, 1.911, 19.746], [5.647, 1.927, 20.114], [5.477, 3.382, 18.474], [1.274, 9.317, 15.842], [9.118, 4.371, 22.378], [7.359, 5.782, 21.897], [0.46, 5.966, 19.702], [3.963, 0.549, 19.758], [9.024, 8.898, 16.397], [5.616, 4.375, 22.38], [2.125, 2.937, 23.904], [9.083, 9.835, 20.258], [2.123, 8.188, 23.905], [3.646, 4.551, 18.222], [2.098, 10.43, 20.298], [0.179, 7.231, 17.769], [7.377, 8.506, 22.095], [6.54, 1.716, 17.797], [5.618, 5.743, 23.858], [5.524, 7.14, 20.086], [3.861, 0.526, 21.892], [7.077, 9.206, 14.024], [5.623, 9.617, 22.376], [5.615, 2.936, 23.904], [3.654, 9.454, 18.429], [3.874, 8.502, 22.087], [0.403, 4.723, 18.011], [3.868, 1.786, 23.473], [3.815, 5.956, 19.754], [3.87, 3.25, 22.079], [9.308, 4.614, 20.223], [7.372, 7.035, 23.481], [0.376, 8.506, 22.085], [0.377, 5.783, 21.892], [7.365, 3.256, 22.085], [0.232, 0.614, 19.809], [0.376, 7.039, 23.475], [2.124, 9.623, 22.378], [3.877, 5.779, 21.896], [7.341, 6.024, 19.779], [0.306, 2.82, 13.683], [2.102, 4.457, 16.064], [7.368, 1.789, 23.476], [9.128, 8.185, 23.907], [0.41, 9.743, 18.36], [10.204, 0.713, 15.304], [9.306, 3.007, 16.539], [4.516, 5.585, 14.427], [5.501, 8.427, 18.41], [7.342, 7.589, 18.397], [8.864, 2.401, 14.752], [6.413, 5.091, 14.779], [2.336, 1.812, 16.354], [4.488, 6.809, 17.832], [8.186, 7.629, 14.68], [2.405, 0.377, 13.372], [7.562, 3.68, 14.082], [2.087, 4.734, 20.286], [8.528, 1.025, 13.273], [7.417, 4.386, 18.507], [3.654, 2.102, 18.577], [1.509, 1.438, 14.701], [1.427, 4.59, 11.987], [0.676, 2.261, 18.779], [5.792, 9.712, 16.865], [8.966, 0.698, 10.981], [3.886, 5.578, 16.296], [1.518, 8.778, 13.338]]}, "structure_after_r2SCAN": {"cell_angstrom": [10.5, 10.5, 29.0], "elements": "Si Si O O O Si O Si Si O O Si O O Si O O O O O O Si O O Si Si Si Si O O O Si O O O O Si O Si O O O O O Si O O O Si O O Si O Si O O Si O O O Si O Si O O O O O Si O Si O O O O Hf O Hf O Hf O O Hf O Hf Hf O O Hf O O O Hf O Hf O Hf O O O Hf O Hf O Hf Hf O Hf O O O O O O O O O O O O Hf O O O O Hf Hf O O Hf O O O Hf Hf Hf O Hf O O Hf O O O O O Sn O Sn Sn O O Sn O O O O O O Sn O O O Ca Sn Ca", "tags": "0110110001000111101101101011110110011101111111001001001110100000110001002121111122221222211212122111112211122121112121212212121212222122211122111111111111111111111111", "positions_angstrom": [[5.265, 9.789, 6.149], [7.508, 5.808, 9.217], [2.828, 7.087, 11.857], [4.364, 3.748, 6.554], [8.564, 5.142, 10.271], [1.475, 6.301, 12.367], [2.082, 4.79, 7.204], [4.171, 7.804, 8.162], [0.012, 1.104, 6.876], [3.221, 9.584, 11.74], [4.382, 6.175, 7.881], [0.307, 8.926, 5.884], [2.952, 1.602, 7.359], [9.483, 6.488, 15.201], [9.81, 8.365, 11.193], [8.233, 2.66, 9.287], [7.266, 6.645, 13.064], [5.263, 8.869, 7.526], [10.014, 3.106, 11.061], [8.24, 8.429, 11.708], [6.665, 4.502, 8.674], [3.904, 8.197, 11.295], [1.789, 2.939, 9.074], [0.81, 10.486, 5.987], [10.23, 9.916, 15.362], [8.231, 9.89, 6.121], [6.956, 0.837, 16.841], [6.888, 7.492, 11.717], [9.943, 9.037, 14.031], [1.763, 2.069, 11.646], [0.596, 0.721, 8.374], [7.244, 0.596, 13.817], [1.403, 6.589, 13.938], [3.448, 6.298, 5.513], [4.139, 8.991, 5.223], [2.455, 7.522, 16.237], [2.856, 0.763, 11.554], [5.973, 1.389, 13.248], [2.056, 1.378, 8.692], [6.853, 7.045, 15.71], [9.519, 8.213, 9.62], [7.48, 1.274, 15.366], [6.726, 6.817, 10.212], [6.209, 3.045, 10.938], [9.328, 3.832, 9.772], [4.236, 1.56, 11.504], [1.498, 8.148, 5.093], [10.365, 4.466, 8.68], [0.838, 3.278, 12.014], [6.758, 9.815, 5.462], [2.825, 8.132, 7.304], [6.55, 3.042, 9.36], [8.307, 6.558, 7.973], [2.994, 7.885, 5.696], [3.988, 8.044, 9.707], [2.623, 0.523, 9.895], [5.823, 1.563, 11.617], [8.932, 0.849, 6.512], [10.563, 9.729, 11.498], [9.318, 9.075, 5.195], [3.603, 5.219, 6.774], [0.397, 2.699, 6.765], [4.455, 2.186, 7.16], [5.073, 0.924, 6.323], [6.782, 0.536, 10.883], [0.194, 7.092, 11.715], [5.297, 2.321, 8.559], [10.45, 8.149, 7.302], [1.056, 3.74, 7.874], [5.394, 8.108, 11.915], [9.045, 8.014, 8.132], [8.076, 9.159, 7.554], [2.206, 6.345, 23.68], [2.247, 7.763, 19.319], [9.202, 6.344, 23.676], [0.749, 6.364, 15.953], [5.602, 5.189, 19.995], [2.054, 8.975, 17.617], [8.038, 10.823, 17.958], [7.361, 1.364, 19.666], [9.195, 3.535, 23.736], [2.2, 1.094, 23.686], [0.453, 2.386, 23.314], [0.456, 1.132, 21.73], [9.361, 3.969, 18.284], [9.208, 10.224, 22.216], [9.206, 1.096, 23.687], [0.452, 3.859, 21.927], [3.954, 7.634, 23.312], [9.292, 7.632, 19.81], [5.798, 10.398, 19.878], [5.703, 8.784, 23.739], [9.224, 9.076, 18.373], [5.699, 1.094, 23.672], [2.209, 3.675, 17.576], [7.461, 1.127, 21.73], [2.204, 4.972, 22.208], [5.505, 4.599, 16.362], [9.009, 2.456, 19.564], [5.736, 2.487, 19.966], [5.558, 3.902, 18.332], [1.323, 9.773, 15.694], [9.199, 4.97, 22.21], [7.44, 6.381, 21.73], [0.536, 6.498, 19.545], [4.05, 1.081, 19.592], [9.065, 9.281, 16.281], [5.696, 4.974, 22.212], [2.206, 3.536, 23.736], [9.166, 10.401, 20.101], [2.204, 8.786, 23.738], [3.72, 5.073, 18.078], [2.186, 10.988, 20.129], [0.267, 7.728, 17.662], [7.458, 9.105, 21.927], [6.586, 2.195, 17.652], [5.699, 6.342, 23.69], [5.592, 7.695, 19.93], [3.942, 1.125, 21.724], [7.158, 9.529, 13.981], [5.704, 10.216, 22.209], [5.696, 3.534, 23.736], [3.729, 9.972, 18.276], [3.955, 9.101, 21.919], [0.499, 5.222, 17.848], [3.948, 2.385, 23.306], [3.896, 6.493, 19.59], [3.951, 3.849, 21.911], [9.376, 5.172, 20.039], [7.453, 7.634, 23.314], [0.456, 9.105, 21.917], [0.458, 6.382, 21.725], [7.446, 3.854, 21.917], [0.318, 1.152, 19.636], [0.456, 7.638, 23.308], [2.205, 10.222, 22.21], [3.958, 6.378, 21.728], [7.431, 6.544, 19.607], [0.385, 3.058, 13.62], [2.22, 4.892, 15.93], [7.449, 2.388, 23.308], [9.209, 8.784, 23.739], [0.504, 10.247, 18.215], [10.204, 1.061, 15.196], [9.397, 3.426, 16.382], [4.585, 5.983, 14.274], [5.572, 8.935, 18.267], [7.423, 8.104, 18.247], [8.949, 2.748, 14.605], [6.465, 5.418, 14.654], [2.376, 2.21, 16.235], [4.558, 7.324, 17.669], [8.23, 7.954, 14.639], [2.461, 0.537, 13.334], [7.589, 3.98, 13.973], [2.163, 5.286, 20.126], [8.56, 1.329, 13.148], [7.498, 4.906, 18.326], [3.757, 2.62, 18.405], [1.572, 1.623, 14.641], [1.455, 4.758, 11.882], [0.757, 2.792, 18.625], [5.869, 10.183, 16.722], [8.962, 0.771, 10.918], [3.965, 6.066, 16.138], [1.603, 8.93, 13.291]]}, "run_times": ["melt and quench of 2 cells with the learned potential PET-MAD, 64 runs (166 atoms): 2,030 to 5,473 s each on 4 vCPUs (AMD EPYC, Intel Xeon).", "r²SCAN relaxation, 126 runs (166 atoms): 122 to 878 s each on 16 vCPUs (AMD EPYC, Intel Xeon).", "HSE06 single point, 4 runs (166 atoms): 543 to 712 s each on 16 vCPUs (AMD EPYC, Intel Xeon)."]}